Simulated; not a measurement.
{"formula": "CsTl2SbBr6", "space_group": "R3", "property": "band gap", "method": {"name": "HSE06, without phonons or spin–orbit coupling, but for the values that name the coupling", "program": "dft", "known_error": "In our tests on ten halides of Tl or Pb, HSE06 without spin–orbit coupling missed the measured gap by 0.3 eV on average, either way."}, "notes": ["HSE06's band edges were sought on its k-mesh, at points where the ground state's bands lie at or near their edges, and where its own levels pointed to a narrower gap. So a place that symmetry doesn't fix is usually taken from those bands, and is only rough.", "The change that spin–orbit coupling makes to the gap is from HSE06 made self-consistent with it.", "In our tests on five halides of Tl or Pb, HSE06's gap with the coupling was 0.4 to 1.0 eV narrower than the measured one.", "Coordinates of k are in the reciprocal axes of the conventional cell."], "values": {"band_gap_eV": 3.49, "gap_type": "indirect", "valence_top_at": "zone-boundary point k = (0, 0, 1.5)", "conduction_bottom_at": "near k = (0.31, −0.16, 0.66)", "least_direct_gap_eV": 3.55, "least_direct_gap_at": "zone-boundary point k = (0, 0, 1.5)", "band_gap_with_spin_orbit_eV": 3.16, "least_direct_gap_with_spin_orbit_eV": 3.23}, "structure": {"cell": {"a": 8.277, "c": 20.14}, "sites": [["Cs", "3a", 0, 0, 0], ["Tl", "3a", 0, 0, 0.2067], ["Tl", "3a", 0, 0, 0.7358], ["Sb", "3a", 0, 0, 0.5256], ["Br", "9b", 0.0636, 0.3698, 0.1147], ["Br", "9b", 0.0886, 0.7041, 0.2801]], "relaxed_in": "r²SCAN+rVV10", "starting_structure": "a calculated one from the Alexandria database"}, "ground_state": {"method": "r²SCAN+rVV10", "program": "dft", "energy_above_hull_meV_per_atom": 87, "band_gap_eV": 3.05, "band_gap_with_spin_orbit_eV": 2.74, "magnetic_order": "none"}, "run_times": {"this_property": ["HSE06 single point with band energies, 2 runs (10 atoms, bands at 3 k-points): 22 s (2×2×2 k-mesh) and 36 s (16 k-points) on 16 vCPUs (Intel Xeon).", "HSE06+SOC single point with band energies (10 atoms, 2×2×2 k-mesh, bands at 3 k-points): 3.0 min on 16 vCPUs (Intel Xeon).", "Together these used 64 vCPU-minutes."]}}